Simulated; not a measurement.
{"formula": "KLi2LaCl6", "space_group": "R3", "property": "electric field gradients and quadrupole couplings", "method": {"name": "r²SCAN+rVV10", "program": "dft", "known_error": "In our tests on 74 crystals, 83 quadrupole couplings of various elements lay typically 10% from the measured ones, and within 25% four times in five, though small ones can be far off."}, "notes": ["The gradients are for atoms at rest. Vzz is the tensor's principal value of largest size. A coupling is the size of eQVzz/h, for the isotope's tabulated quadrupole moment Q (Stone, IAEA, INDC(NDS)-0833, 2021). A site's number counts its element's sites in the structure's order.", "The remaining notes are on the crystal's structure and ground state.", "The gap of a halide in r²SCAN+rVV10 is typically 25 to 35% too narrow, by our tests."], "caution": "Some of these results are doubtful; see the notes after them.", "structure": {"cell": {"a": 6.893, "c": 17.548}, "sites": [["K", "3a", 0, 0, 0], ["Li", "3a", 0, 0, 0.227], ["Li", "3a", 0, 0, 0.7313], ["La", "3a", 0, 0, 0.5228], ["Cl", "9b", -0.0006, 0.3863, 0.4727], ["Cl", "9b", 0.0988, 0.7572, 0.3029]], "relaxed_in": "r²SCAN+rVV10", "starting_structure": "a calculated one from the Alexandria database"}, "values": {"sites": {"K": {"Vzz_1e21_V_per_m2": 1.47, "asymmetry": 0.0, "isotope": "39K", "quadrupole_coupling_size_MHz": 2.14, "highest_NQR_line_MHz": 1.07}, "Li1": {"Vzz_1e21_V_per_m2": 0.009, "asymmetry": 0.0, "isotope": "7Li", "quadrupole_coupling_size_MHz": 0.0085, "highest_NQR_line_MHz": 0.0043}, "Li2": {"Vzz_1e21_V_per_m2": 0.014, "asymmetry": 0.0, "isotope": "7Li", "quadrupole_coupling_size_MHz": 0.013, "highest_NQR_line_MHz": 0.007}, "La": {"Vzz_1e21_V_per_m2": 7.39, "asymmetry": 0.0, "isotope": "139La", "quadrupole_coupling_size_MHz": 36.8, "highest_NQR_line_MHz": 7.88}, "Cl1": {"Vzz_1e21_V_per_m2": -2.72, "asymmetry": 0.87, "Vzz_axis": "at 80° to its shortest bond (to Li)", "isotope": "35Cl", "quadrupole_coupling_size_MHz": 5.38, "highest_NQR_line_MHz": 3.01}, "Cl2": {"Vzz_1e21_V_per_m2": -3.22, "asymmetry": 0.74, "Vzz_axis": "at 73° to its shortest bond (to Li)", "isotope": "35Cl", "quadrupole_coupling_size_MHz": 6.36, "highest_NQR_line_MHz": 3.46}}}, "ground_state": {"method": "r²SCAN+rVV10", "program": "dft", "energy_above_hull_meV_per_atom": 73, "magnetic_order": "none"}, "notes_on_the_results": {"notes": ["By Löwdin's projections, Cl1's p orbital along the axis of Vzz holds 1.91 electrons, and the two across it 1.85 each on average; Cl2's p orbital along the axis of Vzz holds 1.91 electrons, and the two across it 1.85 each on average. These counts move charge from anions to cations, so they compare only between sites with like neighbours, and to about 0.03 electron. In our tests an imbalance of under 0.2 electron followed the gradient poorly.", "Where the asymmetry is near 1, Vzz's sign and axis say little."]}, "run_times": {"this_property": ["r²SCAN+rVV10 single point with electric field gradients (10 atoms, 196 k-points): 23 s on 4 vCPUs (Intel Xeon).", "r²SCAN+rVV10 single point (10 atoms, 196 k-points): 42 s on 4 vCPUs (Intel Xeon).", "Together these used 4.3 vCPU-minutes."]}}